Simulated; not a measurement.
{"defect": "a vacancy of O", "place": "4.1 Å from the electrode's outer plane at interface 1, in the amorphous HfO₂", "stack": "amorphous HfO₂ between TaN(001) electrodes with 4.8 more O per nm²", "series": ["A vacancy of O, in a stack of amorphous HfO₂ between TaN(001) electrodes with 4.8 more O per nm², by its depth"], "model": "The clean cell has 313 atoms and an area of 126 Å², with sides of 11.2 and 11.2 Å. It repeats the electrode and the oxide with no vacuum, so it's a shorted capacitor with two interfaces, whose outer planes of metal are 19.8 Å apart. The electrode is 5 atomic planes of stoichiometric rock-salt TaN(001). It has r²SCAN's lattice. The oxide has 6 O atoms beyond its formula for each interface. So thin a glass lies partly in layers along the electrodes. The learned potential PET-MAD melted the oxide and cooled it over 19 ps to its bulk's density, with springs that kept the electrode whole and the layers from mixing. r²SCAN took the lowest of 3 such stacks, tried 14 local disturbances on it (none of the last round lowered it by over 0.06 eV), and relaxed its atoms and period. It is one model, and a real interface has many structures. A barrier comes from a straight line through the oxide's inner potentials, extended towards the metal, though in a glass they can bend. ", "method": "Plane-wave PAW DFT, with waves that fade out about a cutoff of 510 eV and end at 561, a shifted 2×2×1 k-mesh and 0.2 eV of Gaussian smearing, extrapolated to none. The meta-GGA r²SCAN and the screened hybrid HSE06 each relaxed all the atoms, and the meta-GGA LAK is a single point on r²SCAN's structures. Each functional's last run had a search for lower electronic states, and a free spin unless a note says otherwise. A hybrid gives the oxide the widest gap of these, and is the least suited to the metal. The learned potential PET-MAD relaxed 8 starts at this site. r²SCAN relaxed 2 of the resulting forms and the unrelaxed site, and then the lowest with its ions moved as for a higher and a lower charge. HSE06 began from r²SCAN's lowest, from any near rival of another charge, from the unrelaxed site, and with those moves if a level lay near the Fermi level. Before r²SCAN's lowest form was chosen, another learned potential relaxed 64 distortions of the best so far, which gave no new form to try. The lattice is the clean stack's. Every formation energy includes r²SCAN's step to a 4×4×1 mesh, which is −0.05 eV. The oxide's band edges are its bulk's in the same functional, lined up by the potential at its inner atoms. A glass's lie in the tails of its bands. The cell is neutral, so any charge on the defect comes from the electrodes, whose Fermi level sets it. Every value is for this cell's 8.0 × 10¹³ defects per cm², with no correction to a lone defect. Inside the oxide that density favours smaller charges, lowers a positive defect's levels and raises a negative one's. No value has vibrations or temperature.", "known_errors": "Against 10 measured barriers for electrons, in stacks with stoichiometric interfaces, HSE06 was 1.34 eV off on average (42% of their size), mostly too low. That failed our check, as it did no better between like cases than predicting no change. Against 8 measured barriers for electrons, in stacks with oxidised interfaces, HSE06 was 0.80 eV off on average (25% of their size), mostly too low. That failed our check, as it did no better between like cases than predicting no change. A defect's shift of the barrier had the measured sign in 9 of 9 cases in HSE06, as a median over sites, though 7 of those medians were under 0.1 eV. No formation energy or size of a shift was checked. Where this model's barriers differ from a real gate's, a defect inside the oxide can take another charge there, and its energy differs by about its charge times that. In r²SCAN, doubling the cell's area (at one k-point) lowered the formation energies of charged defects inside the oxide by 0.07 to 0.21 eV in HfO₂ (four cases, averaging 3.5% of their mean size) and by 0.4 to 0.5 eV in SiO₂ (three, 23%). It moved two in amorphous Al₂O₃ by −0.1 and +0.7 eV, the second of which had rebuilt the small cell's glass, and two at an interface by up to 0.06 eV. A harder search, from other random starts, agreed within 0.02 eV in 22 of 23 sampled cases, and lowered one O vacancy in a glass by 1.4 eV (23%). Both used only PET-MAD. Further starts from another learned potential lowered 5 of 50 cases by over 0.1 eV, by a median of 0.4 eV (19%) and up to 4.8, and the method says whether this case had those. No search annealed, so a lower form can still be missed, above all in a glass.", "notes": ["In HSE06 and r²SCAN the bonding also changed over 5 Å from the defect (Hf223–O302, Hf255–O294, Hf299–O312 and Ta130–O142), which is particular to this model, and the bands' shifts include that dipole."], "conventions": "A formation energy exchanges atoms with O₂ molecules. Edges and peaks count from the Fermi level, and the near atoms' places from the defect, with z rising through the oxide from interface 1 to 2. The barrier runs from the Fermi level to the oxide's conduction edge, and HSE06's is for its own relaxed stack. The bands' shift fades towards a far electrode because the two are shorted. The barrier's shift follows that of the bands back to the nearer interface, and a positive one raises the electrode's effective work function. A peak is one in the density of Kohn–Sham states on the oxide's atoms near the defect, between −5 and +2.8 eV, and isn't a charge transition level. An orbital of both spins that lay wholly on those atoms would count as two states. The energy of moving this site's O atom elsewhere is the vacancy's formation energy plus that of the O in its new place, in a separate cell with r²SCAN's structure, so the two don't interact. A negative scavenging energy means that the electrode's interior would take it. An O that is added at the interface often takes another's site and pushes that one along it or into the oxide, so its energy depends on this model's structure.", "the_site_in_the_clean_stack_in_r²SCAN": [{"atom": "O162", "bonds_angstrom": ["Hf 2.04", "Hf 2.06", "Hf 2.16"], "bader_charge": -1.33}], "formation_energy_eV": {"HSE06": 5.45, "LAK": 5.92, "r²SCAN": 5.82}, "scavenging_energies_eV": {"in a vacancy of N that the electrode already has": {"HSE06": 3.91, "LAK": 4.28, "r²SCAN": 3.91}}, "moving_its_O_to_the_nearer_interface_eV": {"HSE06": 2.25, "LAK": 2.53, "r²SCAN": 2.36}, "electron_barrier_of_the_clean_interface_eV": {"HSE06": 1.69, "LAK": 1.32, "r²SCAN": 1.32}, "shift_of_that_barrier_eV": {"HSE06": -0.31, "LAK": -0.26, "r²SCAN": -0.25}, "agreement_of_the_functionals": {"formation_energy": "the same sign in all, with a spread of 0.47 eV, or 8% of its mean size", "shift_of_the_barrier": "the same sign in all, with a spread of 0.06 eV, or 22% of its mean size"}, "relaxed_structure": {"HSE06": {"bonds_angstrom": {"Hf292": {"O217": 2.0, "O304": 2.0, "O307": 2.06, "O236": 2.09, "N113": 2.24, "O159": 2.8}, "Hf147": {"O306": 1.99, "O259": 2.05, "O200": 2.08, "O272": 2.09, "O288": 2.25, "O240": 2.31}, "Hf190": {"O271": 2.01, "O165": 2.03, "O272": 2.11, "O307": 2.16, "O159": 2.16, "O305": 2.27, "N121": 2.57}}, "distances_across_the_vacancy_angstrom": {"Hf147–Hf190": {"now": 3.73, "clean": 3.18}, "Hf292–Hf190": {"now": 3.58, "clean": 3.48}, "Hf292–Hf147": {"now": 4.41, "clean": 3.84}}, "new_bonds_between_host_atoms_angstrom": {"N121–Hf190": 2.57, "Hf163–O212": 2.28, "Hf223–O302": 2.75, "Hf255–O294": 2.78, "Hf292–O307": 2.06, "Hf299–O312": 2.32}, "broken_bonds_angstrom": {"Ta130–O142": 3.07, "O167–Hf190": 3.09, "Hf189–O307": 3.12}, "largest_move_of_a_host_atom_angstrom": {"within 5 Å": 0.87, "beyond": 0.6}, "near_atoms_angstrom": {"O307": [-0.89, 0.31, -2.04], "O272": [-2.17, -0.73, -0.12], "Hf147": [-1.59, 0.26, 1.63], "O271": [0.5, -2.34, -0.04], "Hf190": [-0.85, -1.76, -1.41], "O259": [-0.28, 1.83, 1.55], "Hf292": [0.9, 1.33, -1.84], "O236": [1.9, 1.63, -0.03], "O159": [1.12, -1.43, -2.24], "O200": [-1.34, -1.73, 2.2], "O288": [-2.9, 1.61, 0.4], "O198": [3.46, -0.58, -0.08], "O212": [1.57, -1.86, 2.64], "Hf234": [1.85, 2.55, 1.75], "Hf143": [3.05, -0.63, 1.94], "O153": [1.86, 0.94, 3.06], "O217": [2.84, 1.1, -2.27], "O240": [-0.7, 0.15, 3.76], "O304": [0.34, 3.23, -2.1], "O165": [-2.59, -2.72, -1.84], "O306": [-2.88, 1.15, 2.87], "N113": [0.81, 1.01, -4.06], "O305": [-0.31, -3.83, -2.15], "N121": [-1.17, -1.76, -3.96]}}, "r²SCAN": {"bonds_angstrom": {"Hf292": {"O217": 2.0, "O304": 2.01, "O307": 2.07, "O236": 2.08, "N113": 2.24, "O159": 2.79}, "Hf147": {"O306": 1.99, "O259": 2.05, "O200": 2.09, "O272": 2.09, "O288": 2.25, "O240": 2.3}, "Hf190": {"O271": 2.01, "O165": 2.04, "O272": 2.11, "O307": 2.17, "O159": 2.17, "O305": 2.26, "N121": 2.55}}, "distances_across_the_vacancy_angstrom": {"Hf147–Hf190": {"now": 3.71, "clean": 3.17}, "Hf292–Hf190": {"now": 3.58, "clean": 3.46}, "Hf292–Hf147": {"now": 4.38, "clean": 3.84}}, "new_bonds_between_host_atoms_angstrom": {"N121–Hf190": 2.55, "Hf223–O302": 2.55, "Hf255–O294": 2.72, "Hf292–O307": 2.07, "Hf299–O312": 2.29}, "broken_bonds_angstrom": {"Ta130–O142": 3.08, "O167–Hf190": 3.09, "Hf189–O307": 3.09}, "largest_move_of_a_host_atom_angstrom": {"within 5 Å": 0.85, "beyond": 0.6}}}, "other_minima_without_the_electronic_search": {"HSE06": [{"eV_higher": 0.57, "spin_in_the_oxide_muB": 0.9}], "r²SCAN": [{"eV_higher": 0.44, "spin_in_the_oxide_muB": 0.8}]}, "electrons": {"HSE06": {"oxide_edges_nearest_the_defect_in_the_clean_stack_eV": {"valence": -3.88, "conduction": 1.67}, "those_edges_as_the_layer_of_defects_shifts_them_eV": {"valence": -4.09, "conduction": 1.47}, "peaks_that_it_adds_in_that_gap": "none found", "bader_electrons_gained_by_the_electrode": 1.03, "bader_charges": {"Hf292": 2.68, "Hf147": 2.74, "Hf190": 2.73}, "their_changes_from_the_clean_stack": {"Hf292": -0.06, "Hf147": -0.04, "Hf190": -0.06}, "spin_on_the_near_atoms_muB": 0.0, "shift_of_the_oxide's_bands_eV_by_distance_from_that_interface": {"5 Å": -0.2, "8 Å": -0.24, "10 Å": -0.19, "13 Å": -0.14, "16 Å": -0.1}}, "LAK": {"oxide_edges_nearest_the_defect_in_the_clean_stack_eV": {"valence": -3.29, "conduction": 1.29}, "those_edges_as_the_layer_of_defects_shifts_them_eV": {"valence": -3.47, "conduction": 1.12}, "peaks_that_it_adds_in_that_gap": [{"eV": 0.91, "state": "empty", "states_on_the_near_atoms": 1.5, "mostly_on": ["Hf147", "Hf292"]}], "bader_electrons_gained_by_the_electrode": 1.04, "bader_charges": {"Hf292": 2.68, "Hf147": 2.73, "Hf190": 2.74}, "their_changes_from_the_clean_stack": {"Hf292": -0.06, "Hf147": -0.04, "Hf190": -0.06}, "spin_on_the_near_atoms_muB": 0.0, "shift_of_the_oxide's_bands_eV_by_distance_from_that_interface": {"5 Å": -0.18, "8 Å": -0.18, "10 Å": -0.14, "13 Å": -0.07, "16 Å": -0.05}}, "r²SCAN": {"oxide_edges_nearest_the_defect_in_the_clean_stack_eV": {"valence": -3.15, "conduction": 1.3}, "those_edges_as_the_layer_of_defects_shifts_them_eV": {"valence": -3.31, "conduction": 1.14}, "peaks_that_it_adds_in_that_gap": "none found", "bader_electrons_gained_by_the_electrode": 1.01, "bader_charges": {"Hf292": 2.63, "Hf147": 2.69, "Hf190": 2.69}, "their_changes_from_the_clean_stack": {"Hf292": -0.06, "Hf147": -0.04, "Hf190": -0.06}, "spin_on_the_near_atoms_muB": 0.0, "shift_of_the_oxide's_bands_eV_by_distance_from_that_interface": {"5 Å": -0.16, "8 Å": -0.17, "10 Å": -0.13, "13 Å": -0.07, "16 Å": -0.04}}}, "run_times": ["search of the defect's forms with the learned potential PET-MAD, 5 runs (312 to 314 atoms): 247 to 797 s each on 16 vCPUs (AMD EPYC, Intel Xeon).", "relaxation with r²SCAN, 22 runs (312 to 314 atoms): 172 to 3,009 s each on 32 vCPUs (AMD EPYC, Intel Xeon).", "single point with r²SCAN, 13 runs (312 to 314 atoms): 462 to 4,044 s each on 32 vCPUs (AMD EPYC, Intel Xeon).", "relaxations with a learned potential, and not DFT, 5 runs (312 to 314 atoms): 8 to 14 s each on one shared H100.", "single point with HSE06, 6 runs (312 to 314 atoms): 309 to 402 s each on one H200.", "relaxation with HSE06, 5 runs (312 to 313 atoms): 64 to 498 s each on one H200.", "single point with HSE06 (313 atoms): 336 s on one H100.", "single point with LAK, 7 runs (312 to 314 atoms): 1,369 to 4,454 s each on 32 vCPUs (AMD EPYC, Intel Xeon).", "survey of an interstitial's places with the learned potential PET-MAD, 2 runs (314 atoms): 251 to 405 s each on 16 vCPUs (AMD EPYC).", "single point with PBEsol, 5 runs (312 to 314 atoms): 758 to 2,177 s each on 32 vCPUs (AMD EPYC)."]}